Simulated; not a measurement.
{"formula": "Cs5Nb2S4Cl9", "space_group": "Immm", "property": "doping limits", "method": {"name": "r²SCAN+rVV10 supercells of the charged native defects, at one k-point, corrected for their size, and set against HSE06's band edges", "program": "VASP 6.6.1, with our DFT code for the band edges and the permittivity, and pydefect 0.10.1 for the correction", "known_error": "Where two crystals' limits differed by 0.75 eV or more, the one with the lower value had reached the higher measured carrier density in 26 of 26 p-type pairs, mostly against three oxides, and 36 of 47 n-type ones, and in wide gaps the limits can be too hopeful by 0.7 eV or more."}, "notes": ["A limit is the Fermi level at which the first of these native defects costs nothing, and says nothing of whether a dopant dissolves or is shallow. The growth may be as rich in Cl as the element is at 0 K, and isn't limited by the hot gas.", "The remaining notes are on the crystal's structure and ground state.", "The gap in r²SCAN+rVV10 is typically 20 to 30% too narrow, by our tests."], "caution": "Some of these results are doubtful; see the notes after them.", "values": {"host_band_gap_eV": 2.69, "p_type_limit_above_valence_band_eV": -0.51, "n_type_limit_below_conduction_band_eV": 1.22, "growth_for_these_limits": "the best for each doping", "are_only_lower_bounds": true}, "structure": {"cell": {"a": 7.167, "b": 10.336, "c": 16.25}, "sites": [["Cs", "2a", 0, 0, 0], ["Cs", "8l", 0, 0.2798, 0.3369], ["Nb", "4j", 0.5, 0, 0.4106], ["S", "8n", 0.2475, 0.4029, 0], ["Cl", "2b", 0, 0.5, 0.5], ["Cl", "8l", 0, 0.254, 0.1295], ["Cl", "8m", 0.2596, 0, 0.2962]], "relaxed_in": "r²SCAN+rVV10", "starting_structure": "a calculated one from the Materials Project"}, "ground_state": {"method": "r²SCAN+rVV10", "program": "our DFT code", "energy_above_hull_meV_per_atom": 0, "magnetic_order": "none"}, "notes_on_the_results": {"notes": ["The limits are from vacancies of Cs, Nb, S and Cl; the vacancy of a whole S₂ group; interstitial Cs, Nb, S and Cl; the antisites Cs on Nb, Cs on S, Cs on Cl, Nb on Cs, Nb on S, Nb on Cl, S on Cs, S on Nb, S on Cl, Cl on Cs, Cl on Nb and Cl on S. Net charges are in brackets, with any spin. The elements' usual charges are no guide here, so each is taken with its electrons paired at growing charges of both signs, up to one that is too great for it, and beyond 4 only as far as its ions' full charges lead. One that involves only Cs keeps its usual charge, though. Unpaired electrons are tried where one of those states has a level for them. A listed state needn't be the defect's stable one anywhere in the gap, and at a high charge may include carriers that the host traps beside it. A defect that rebuilds its bonds in a way that wasn't calculated may cost less, which would make a limit too hopeful. No group was calculated as an interstitial. The supercell has 60 atoms, and its images lie 10.3 Å apart. There, at one mean-value k-point, away from Γ, VASP relaxed 316 defect structures with PBEsol, and then, with r²SCAN+rVV10, each defect's best at each charge that it held. A relaxation stops, often at its first step in the second functional, once it is predicted to gain under 4 meV more in the first or 8 meV in the second, and that gain is counted. One that runs out of steps may have up to 50 meV left. The size correction (after Kumagai and Oba) uses a static permittivity of 5.6 to 6.2 by axis.", "Aligned by the mean electrostatic potential, HSE06's valence-band top lies 0.41 eV below r²SCAN+rVV10's, and its conduction-band bottom 0.42 eV above r²SCAN+rVV10's, whose gap is 1.86 eV with the supercell's settings. HSE06 can make a gap this wide too narrow, and both limits too hopeful. In our tests the limits were up to 0.7 eV too hopeful in main-group oxides and nitrides, and the gaps fell shortest in salts, while those of titanates and a tantalate were about right. The chemical potentials are bounded by the crystal's competing phases, calculated in our DFT code with r²SCAN+rVV10 at 0 K. Any lower form of its own formula is ignored.", "p-type limit: −0.51 eV, counted from the valence-band top into the gap, and so inside the band. Only with the Fermi level there would S on Cl (+) cost nothing. In a gap this wide, the error in that edge leaves it open whether p-type doping is hindered. This is in the growth that favours p-type doping most, with chemical potentials, counted from the elements at 0 K, of −3.34 eV for Cs, −4.03 eV for Nb, 0.00 eV for S and −1.34 eV for Cl, in equilibrium with elemental S, solid CsCl from the Materials Project and solid Cs₂NbSCl₅ from Alexandria. The limit depends on how stable solid Cs₂NbSCl₅ really is, for which only a predicted structure was used.", "In that growth, with the Fermi level at the valence-band top, the formation energies, in the order in which the donors would pin it, are 0.51 eV for S on Cl (+), 0.61 eV for the Cl vacancy (+), 1.91 eV for Cs on Cl (2+), 2.02 eV for interstitial S (2+), 3.53 eV for Nb on Cs (3+, spin 1/2), 2.75 eV for Nb on Cs (2+, spin 1), 5.81 eV for Nb on Cs (4+), 1.51 eV for interstitial Cs (+), 1.52 eV for Cl on S (+), 3.11 eV for the S₂ vacancy (2+), 8.47 eV for interstitial Nb (5+), 5.41 eV for interstitial Nb (3+, spin 1), 2.06 eV for Cs on S (+), 2.31 eV for interstitial Cl (+, spin 1), 4.62 eV for Nb on S (2+, spin 1/2), 9.27 eV for Nb on Cl (4+), 4.78 eV for Nb on Cl (2+), 2.40 eV for the S₂ vacancy (+, spin 1/2), 2.55 eV for S on Nb (+), 7.89 eV for Nb on Cl (3+, spin 1/2), 5.33 eV for interstitial Nb (2+, spin 3/2), 2.70 eV for Cs on Cl (+, spin 1/2), 3.05 eV for S on Cs (+), 3.25 eV for Nb on Cs (+, spin 3/2), 3.32 eV for interstitial Nb (+), 4.50 eV for Nb on S (+) and 4.86 eV for Nb on Cl (+, spin 1/2). Where a defect costs more at a greater charge, by these energies it never takes that charge with the Fermi level in the gap. S on Cl (+) has 1 Nb at 2.21 Å, where Cl had 1 Nb at 2.54 Å.", "n-type limit: 1.22 eV, counted from the conduction-band bottom into the gap. With the Fermi level there, the Cs vacancy (−) costs nothing. This is in the growth that favours n-type doping most, with chemical potentials, counted from the elements at 0 K, of −3.20 eV for Cs, −3.47 eV for Nb, −0.14 eV for S and −1.48 eV for Cl, in equilibrium with solid CsCl from the Materials Project, solid NbS₃ from the Materials Project and solid Cs₂NbSCl₅ from Alexandria. The limit depends on how stable solid Cs₂NbSCl₅ really is, for which only a predicted structure was used.", "In that growth, with the Fermi level at the conduction-band bottom, the formation energies, in the order in which the acceptors would pin it, are −1.22 eV for the Cs vacancy (−), −1.05 eV for Cl on Cs (2−), −0.78 eV for Cs on Nb (2−), −0.97 eV for the Nb vacancy (3−), −0.26 eV for S on Cl (−), −0.76 eV for Cs on Nb (3−, spin 1/2), −0.23 eV for interstitial Cl (−), −0.63 eV for Cl on S (3−), −0.42 eV for the S vacancy (2−), −0.32 eV for the Nb vacancy (2−, spin 1/2), −0.51 eV for the S vacancy (4−), −0.25 eV for S on Cs (3−), −0.26 eV for the Nb vacancy (4−, spin 1/2), −0.19 eV for S on Nb (3−), 0.01 eV for Cl on S (−), 0.13 eV for S on Cs (2−, spin 1/2), 0.38 eV for S on Nb (4−, spin 1/2), 0.32 eV for Cl on Nb (3−, spin 1/2), 0.36 eV for S on Nb (2−, spin 1/2), 0.36 eV for the Cl vacancy (2−, spin 1/2), 0.81 eV for Cl on Nb (4−), 0.48 eV for Cl on Nb (2−), 0.79 eV for the Cl vacancy (3−), 1.55 eV for the Nb vacancy (5−, spin 1), 0.44 eV for the S vacancy (−, spin 1/2), 0.61 eV for S on Cs (−), 1.72 eV for Nb on Cs (2−, spin 1), 1.74 eV for interstitial S (2−), 1.02 eV for the Nb vacancy (−), 1.26 eV for S on Nb (−), 2.88 eV for Cs on Cl (2−), 1.47 eV for the Cl vacancy (−), 1.72 eV for interstitial S (−, spin 1/2), 3.52 eV for the S₂ vacancy (2−), 2.14 eV for Nb on Cs (−, spin 1/2), 4.99 eV for Nb on Cl (2−), 2.88 eV for Cs on Cl (−, spin 1/2), 5.92 eV for interstitial Nb (2−, spin 1/2), 3.04 eV for Cs on S (−), 3.04 eV for the S₂ vacancy (−, spin 1/2), 3.42 eV for Nb on S (−), 4.94 eV for Nb on Cl (−, spin 1/2) and 6.44 eV for interstitial Nb (−, spin 2). Where a defect costs more at a greater charge, by these energies it never takes that charge with the Fermi level in the gap. For a lower form of the S vacancy (4−), a lower form of the Cl vacancy (3−), the S₂ vacancy (4−), interstitial Nb (3−), interstitial S (4−), a lower form of Cs on Cl (2−), Cs on Cl (4−), Nb on Cs (4−), Nb on S (3−), a lower form of Nb on Cl (2−), Nb on Cl (4−), S on Nb (5−), S on Nb (7−), Cl on Cs (4−) and Cl on Nb (6−) there is only a rough estimate from PBEsol, by which each would pin the Fermi level later. Around the Cs vacancy (−), its 6 nearest Cl (at first 3.36 to 3.58 Å away) move by up to 0.4 Å outwards.", "The Nb vacancy (+), the S vacancy (2+), the S vacancy (+), the Cl vacancy (3+), the Cl vacancy (2+), the S₂ vacancy (4+), the S₂ vacancy (3+), interstitial Nb (4+), interstitial S (4+), interstitial S (+), interstitial S (3+), interstitial Cl (3+), interstitial Cl (2+), Cs on Nb (2+), Cs on Nb (+), Cs on S (3+), Cs on S (2+), Cs on Cl (4+), Cs on Cl (3+), Nb on S (3+), Nb on Cl (6+), Nb on Cl (5+), S on Cs (3+), S on Cs (2+), S on Nb (3+), S on Nb (2+), S on Cl (3+), S on Cl (2+), Cl on Cs (2+), Cl on Cs (+), Cl on Nb (2+), Cl on Nb (+), Cl on S (3+), Cl on S (2+) and Cs on Nb (−) are left out, since each doesn't hold that charge here, and takes electrons from the valence band or from distant atoms. The S vacancy (3−), interstitial Cl (3−), interstitial Cl (2−), Cs on Nb (4−), Cs on S (3−), Cs on S (2−), Nb on Cs (3−), S on Cl (3−), S on Cl (2−) and Cl on S (2−) are left out, since each doesn't hold that charge here, and gives electrons to the conduction band or to distant atoms. Whether a defect holds a charge was tested only in PBEsol or r²SCAN, so a state that is left out might be held with the Fermi level between r²SCAN's band edge and HSE06's. The p-type limit lies beyond r²SCAN's own band edge, so such a state could pin the Fermi level sooner. One of the runs for each of Nb on Cl (6+), S on Cs (3+) and Nb on Cs (4−) gave no usable energy, so a cheaper form may have been missed. A hole or an electron in a wide orbital that is made of a band's own states is taken to move with that band's edge from r²SCAN to HSE06. The formation energies above include that change, which is 0.41 eV for Nb on Cs (3+, spin 1/2) and 0.81 eV for S on Cs (+).", "A self-trapped hole in the perfect crystal, which isn't counted here, costs nothing with the Fermi level 0.40 eV above the valence-band top, so by this method it pins the Fermi level there first."]}, "run_times": {"this_property": ["Our DFT code, r²SCAN single point, 2 runs (20 atoms): 14 s (24 k-points) and 35 s (72 k-points) on 4 vCPUs (AMD EPYC).", "Our DFT code, r²SCAN single point with band energies, 2 runs (20 atoms, 24 k-points): 12 s (bands at 24 k-points) and 25 s (bands at 35 k-points) on 16 vCPUs (AMD EPYC).", "Our DFT code, HSE06 single point (20 atoms, 32 k-points): 1.7 min on 32 vCPUs (Intel Xeon).", "Our DFT code, r²SCAN single point with band energies (20 atoms, 45 k-points, bands at 4 k-points): 16 s on 4 vCPUs (AMD EPYC).", "Our DFT code, r²SCAN DFPT Γ-point phonons, permittivity and Born charges with their ground state (20 atoms, 24 k-points, further k-points of its own for the field's response): 68 s on 16 vCPUs (AMD EPYC).", "pydefect, finite-size charge corrections, 394 runs: 2 to 4 s each on 4 vCPUs (AMD EPYC), summing to 16 min.", "Its runs, timed or not, include those on the perfect crystal, and any on an element, but not those behind its hull of competing phases."]}}